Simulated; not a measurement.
{"formula": "La3Fe2C6", "space_group": "P2_1/m", "property": "relaxed structure and formation energy", "method": {"name": "r²SCAN", "program": "dft", "known_error": "On magnetic metals in our tests, it missed measured formation enthalpies by 0.08 eV per atom and volumes by 2% on average. Its competing phases and elements may have used any of our builds. Put on one zero, their energies agreed within 0.13 meV per atom in nine of ten, but about one magnetic run in fifty ended in another state."}, "notes": ["A learned potential took the relaxation's first steps, and DFT finished it. No distortion of lower symmetry was looked for, except any that an order of spins or orbitals brings, so the crystal may be unstable against one.", "The hull is built from a list of measured and predicted phases of these elements, in the same method. Most of those were relaxed by a learned potential and then loosely by DFT, which in a few left the potential's cell as it was.", "In our tests the cohesive energies of 22 transition metals missed by 0.4 eV per atom on average, and a compound carries its elements' errors in proportion.", "The states at the Fermi level are averaged over about 0.1 eV.", "A label such as La1 counts that element's sites, in the structure's order.", "The formation energy is relative to double hcp La, ferromagnetic bcc Fe and graphite.", "Our list of phases has no other structure of this formula, so none was compared.", "r²SCAN puts the magnetic metals Cr, Fe and Co too low in energy beside many of their compounds, so one that has been made can seem unstable, most of all where that element is among its competing phases. In our tests, the formation energies of CoSb, Co₂P, Zr₂Co, HfCo₂, FeGe, FeSi and Cr₃Si lay about 0.1 to 0.2 eV per atom above measured ones, but those of Pt's alloys with Cr or Fe (CrPt₃, FePt, FePt₃ and Fe₃Pt) lay about as far below.", "r²SCAN can give a metal moments that are too large, or that the real one lacks, and can choose the wrong order."], "caution": "Some of these results are doubtful; see the notes after them.", "values": {"formation_energy_eV_per_atom": -0.217, "energy_above_hull_meV_per_atom": 48, "cohesive_energy_eV_per_atom": 6.29, "band_gap_eV": 0.0, "states_at_fermi_level_per_eV_per_atom": 0.27, "unenhanced_sommerfeld_coefficient_mJ_per_K2_per_mol_of_atoms": 0.65, "density_g_per_cm3": 6.04, "volume_Å3_per_atom": 15.01, "magnetic_order": "ferromagnetic", "kind_of_order_is_decided_in_this_method": false, "net_moment_μB_per_formula_unit": 3.18, "dimensions_of_bonding": 3, "is_polar": false, "nearest_neighbours_Å": {"C–C": 1.34, "Fe–C": 1.77, "La–C": 2.55}, "neighbours": {"La1": "9 C at 2.65 to 3.05 Å, 5 Fe (1 at 3.18, 2 at 3.37 and 2 at 3.71 Å) and 7 La (2 at 3.69, 4 at 3.96 and 1 at 4.04 Å) [1 more C at 3.44 Å]", "La2": "8 C at 2.55 to 2.96 Å, 5 Fe (2 at 3.20, 1 at 3.23 and 2 at 3.44 Å) and 8 La at 3.86 to 4.08 Å [1 more C at 3.68 Å]", "La3": "9 C (7 at 2.59 to 2.92 and 2 at 3.29 to 3.54 Å), 5 Fe (2 at 3.24, 1 at 3.31 and 2 at 3.46 Å) and 8 La at 3.91 to 4.18 Å [3 more C at 4.14 to 4.26 Å]", "Fe1": "6 C (2 at 2.18, 2 at 2.26 and 2 at 2.84 Å), 2 Fe at 2.65 Å and 6 La (2 at 3.20, 2 at 3.24 and 2 at 3.37 Å) [FeC₆ octahedron, uneven bonds, angles 84 to 96°; 4 more C at 3.30 to 3.39 Å]", "Fe2": "3 C (1 at 1.77, 1 at 1.80 and 1 at 1.82 Å) and 7 La at 3.18 to 3.46 Å [FeC₃ trigonal plane]", "C1 and C4": "1 C at 1.35 Å, 2 Fe at 2.18 to 2.26 Å and 4 La at 2.63 to 2.92 Å", "C2": "1 C at 1.35 Å, 1 Fe at 1.82 Å (C–C–Fe 164°) and 4 La (1 at 2.66, 2 at 2.71 and 1 at 3.29 Å)", "C3 and C5": "1 C at 1.34 to 1.35 Å, 1 Fe at 1.77 to 1.80 Å (C–C–Fe 166 to 178°) and 4 La at 2.59 to 2.96 Å", "C6": "1 C at 1.34 Å, 5 La at 2.55 to 3.05 Å and 2 Fe at 2.84 Å"}, "lowest_mixture_of_other_formulas": [{"formula": "LaC2", "space_group": "C2/c", "share_of_atoms": 0.818, "formation_energy_eV_per_atom": -0.324, "structure_is_from": "Alexandria"}, {"formula": "Fe", "share_of_atoms": 0.182}], "energy_above_that_mixture_meV_per_atom": 48}, "structure": {"cell": {"a": 8.216, "b": 5.305, "c": 8.54, "beta": 117.49}, "sites": [["La", "2e", 0.0599, 0.25, 0.3856], ["La", "2e", 0.3078, 0.25, 0.9184], ["La", "2e", 0.6291, 0.25, 0.6948], ["Fe", "2a", 0, 0, 0], ["Fe", "2e", 0.6446, 0.25, 0.3139], ["C", "2e", 0.2191, 0.25, 0.1769], ["C", "2e", 0.4037, 0.25, 0.2615], ["C", "2e", 0.7102, 0.25, 0.1398], ["C", "2e", 0.8002, 0.25, 0.0419], ["C", "2e", 0.8275, 0.25, 0.5319], ["C", "2e", 0.9693, 0.25, 0.694]], "relaxed_in": "r²SCAN", "before_relaxation": {"source": "a guess, made by putting other elements into a known structure and scaling its cell", "space_group": "P6_3/m", "cell": {"a": 8.401, "c": 5.204}, "sites": [["La", "6h", 0.3824, 0.0676, 0.25], ["Fe", "2b", 0, 0, 0], ["Fe", "2c", "1/3", "2/3", 0.25], ["C", "6h", 0.036, 0.8067, 0.25], ["C", "6h", 0.1397, 0.7169, 0.25]]}}, "notes_on_the_results": {"notes": ["The crystal's relaxation began in space group P6_3/m with 22 atoms in the primitive cell, and didn't keep that symmetry.", "Through its 9 C, La1 shares faces with 6 La and 2 Fe, edges with 4 La and 1 Fe, and corners with 3 La and 6 Fe. Through its 8 C, La2 shares faces with 4 La and 2 Fe, edges with 4 La and 1 Fe, and corners with 6 La and 4 Fe. Through its 9 C, La3 shares faces with 4 La and 2 Fe, edges with 6 La and 1 Fe, and corners with 3 La and 5 Fe. Through its 6 C, Fe1 shares faces with 6 La and 2 Fe, and corners with 8 La. Through its 3 C, Fe2 shares edges with 3 La, and corners with 7 La.", "The LaC₂ in the mixture lies 2 meV per atom below a measured form, which is in space group I4/mmm (COD 4124622).", "The magnetic order is undecided, since an order that lay near or below parallel spins in rougher runs has no final run on this structure."]}, "run_times": {"relaxation_and_ground_state": ["The learned potential PET-OMat, first guess at the structure, which DFT may not use (22 atoms): 11 s on 4 vCPUs (AMD EPYC).", "r²SCAN single point, 2 runs (22 atoms): 14 s (175 k-points, light settings) and 28 s (45 k-points, spin-polarised) on 4 vCPUs (AMD EPYC).", "r²SCAN single point, 20 runs (spin-polarised): from 9 s (22 atoms, 175 k-points, light settings) to 2.2 min (44 atoms, 140 k-points) on 16 vCPUs, summing to 15 min.", "r²SCAN relaxation, 6 runs (spin-polarised): from 33 s (22 atoms, 175 k-points, 8 steps) to 2.3 min (44 atoms, 100 k-points, 6 steps) on 16 vCPUs, summing to 7.7 min.", "r²SCAN single point, 4 runs (22 atoms, spin-polarised, light settings): from 27 s to 42 s (both of those: 112 k-points) on 16 vCPUs, summing to 2.1 min.", "r²SCAN single point with band energies (22 atoms, 294 k-points, bands at 221 k-points, spin-polarised): 86 s on 16 vCPUs (AMD EPYC).", "Together these used 7.1 vCPU-hours."]}}